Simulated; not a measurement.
{"formula": "Ba3PdP", "space_group": "P2_1/c", "property": "relaxed structure and formation energy", "method": {"name": "r²SCAN+rVV10", "program": "dft", "known_error": "On compounds with a large volume per atom in our tests, it missed measured formation enthalpies by 0.06 eV per atom and volumes by 1.7% on average. Its competing phases and elements may have used any of our builds. Put on one zero, their energies agreed within 0.13 meV per atom in nine of ten, but about one magnetic run in fifty ended in another state."}, "notes": ["A learned potential took the relaxation's first steps, and DFT finished it. No distortion of lower symmetry was looked for, except any that an order of spins or orbitals brings, so the crystal may be unstable against one.", "The hull is built from a list of measured and predicted phases of these elements, in the same method. Most of those were relaxed by a learned potential and then loosely by DFT, which in a few left the potential's cell as it was.", "In our tests the cohesive energies of 22 transition metals missed by 0.4 eV per atom on average, and a compound carries its elements' errors in proportion.", "The states at the Fermi level are averaged over about 0.1 eV.", "A label such as Ba1 counts that element's sites, in the structure's order.", "The formation energy is relative to bcc Ba, fcc Pd (ferromagnetic in r²SCAN+rVV10, unlike the real metal; the moments lower that metal by about 10 meV per Pd atom) and black P (measured enthalpies usually start from red P or else from white P, which lies higher).", "Our list of phases has no other structure of this formula, so none was compared."], "caution": "Some of these results are doubtful; see the notes after them.", "structure": {"cell": {"a": 9.53, "b": 8.38, "c": 8.857, "beta": 98.73}, "sites": [["Ba", "4e", 0.0752, 0.0061, 0.2095], ["Ba", "4e", 0.2945, 0.1293, 0.5972], ["Ba", "4e", 0.374, 0.7019, 0.4841], ["Pd", "4e", 0.0528, 0.6664, 0.0167], ["P", "4e", 0.419, 0.0544, 0.2705]], "relaxed_in": "r²SCAN+rVV10", "before_relaxation": {"source": "a calculated one from the Alexandria database", "space_group": "P2_1/c", "cell": {"a": 9.63, "b": 8.532, "c": 9.048, "beta": 99.31}, "sites": [["Ba", "4e", 0.0751, 0.0054, 0.2121], ["Ba", "4e", 0.2977, 0.1277, 0.5972], ["Ba", "4e", 0.3718, 0.6976, 0.4921], ["Pd", "4e", 0.0523, 0.6694, 0.0168], ["P", "4e", 0.4189, 0.0594, 0.2708]]}}, "values": {"formation_energy_eV_per_atom": -0.839, "energy_above_hull_meV_per_atom": 33, "cohesive_energy_eV_per_atom": 3.77, "band_gap_eV": 0.0, "states_at_fermi_level_per_eV_per_atom": 0.38, "unenhanced_sommerfeld_coefficient_mJ_per_K2_per_mol_of_atoms": 0.9, "density_g_per_cm3": 5.22, "volume_Å3_per_atom": 34.96, "magnetic_order": "ferromagnetic", "kind_of_order_is_decided_in_this_method": false, "net_moment_μB_per_formula_unit": 0.76, "dimensions_of_bonding": 3, "is_polar": false, "nearest_neighbours_Å": {"Pd–Pd": 2.96, "Ba–Pd": 3.12, "Ba–P": 3.2}, "neighbours": {"Ba1": "4 Pd at 3.12 to 3.51 Å, 1 P at 3.26 Å and 3 Ba (1 at 3.77, 1 at 3.88 and 1 at 3.91 Å)", "Ba2": "3 P (2 at 3.20 and 1 at 3.35 Å), 2 Pd at 3.33 and 3.39 Å and 4 Ba at 3.63 to 3.91 Å", "Ba3": "4 P at 3.30 to 3.57 Å and 1 Pd at 3.31 Å [BaP₄, all to one side, with angles of 75 to 159°]", "Pd": "1 Pd at 2.96 Å and 7 Ba at 3.12 to 3.51 Å", "P": "8 Ba at 3.20 to 3.57 Å"}, "lowest_mixture_of_other_formulas": [{"formula": "Ba5P3", "space_group": "P6_3/mcm", "share_of_atoms": 0.533, "formation_energy_eV_per_atom": -1.191, "structure_is_by_analogy": true}, {"formula": "Ba5Pd4", "space_group": "Pnma", "share_of_atoms": 0.3, "formation_energy_eV_per_atom": -0.52, "structure_is_by_analogy": true}, {"formula": "Ba3Pd2", "space_group": "R-3", "share_of_atoms": 0.167, "formation_energy_eV_per_atom": -0.483, "structure_is_by_analogy": true}], "energy_above_that_mixture_meV_per_atom": 33}, "notes_on_the_results": {"notes": ["Through its 1 P, Ba1 shares corners with 7 Ba (Ba–P–Ba 72 to 141°). Through its 3 P, Ba2 shares a face with 1 Ba, edges with 3 Ba, and corners with 12 Ba (Ba–P–Ba 72 to 151°). Through its 4 P, Ba3 shares a face with 1 Ba, edges with 6 Ba, and corners with 13 Ba (Ba–P–Ba 77 to 152°). That count leaves out Pd.", "The magnetic order is undecided, since a rougher run with opposed spins, which are slight within the atomic spheres, ended near or below parallel spins and wasn't followed up. DFT often gives a metal weak moments that the real one lacks, so this one's may not be real."]}, "run_times": {"relaxation_and_ground_state": ["The learned potential PET-MAD, first guess at the structure, which DFT may not use (20 atoms): 12 s on 4 vCPUs (AMD EPYC).", "r²SCAN+rVV10 single point, 14 runs (20 atoms): from 14 s (72 k-points, light settings) to 68 s (72 k-points, spin-polarised, light settings) on 16 vCPUs, summing to 7.5 min.", "r²SCAN+rVV10 relaxation, 4 runs (20 atoms): from 25 s (60 k-points, 5 steps) to 59 s (54 k-points, spin-polarised, 6 steps) on 16 vCPUs (AMD EPYC), summing to 2.5 min.", "r²SCAN+rVV10 single point with band energies (20 atoms, 126 k-points, bands at 117 k-points, spin-polarised): 98 s on 16 vCPUs (AMD EPYC).", "Together these used 3.1 vCPU-hours."]}}